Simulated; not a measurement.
{"material": "amorphous SiO₂/largely crystalline HfO₂ with an oxide layer of 50% Ge and 50% Sr, at 3.6×10¹⁴ cations/cm²", "family": "thinner and thicker dipole layers between amorphous silica and largely crystalline hafnia", "design": {"dopant": "Sr", "codopant": "Ge", "share": 50, "cations": 4}, "added_cations_1e14_per_cm2": {"Ge": 1.81, "Sr": 1.81}, "method": "Learned potentials made this structure. NEP89 quenched the two films, and PET-MAD relaxed them, and then, with every mass set to 25 u, melted the middle of the stack at 5000 K, held it at 3200 K for 4.5 ps, cooled it to 1400 K in 9 ps and then to 100 K, and relaxed it. r²SCAN at 500 eV (PAW, Γ point, dipole correction) then relaxed it for up to 12 steps, towards 0.12 eV/Å. Atoms tagged 0 stayed where the potentials put them, and those tagged 2 moved as one body. The undoped stacks' and crystalline oxides' values were calculated beforehand in the DFT code, with the same PAW files. A threshold shift is the vacuum step of a blank, which is the same stack with a layer of HfO₂, less this stack's. The blank's layer has as many cations as this one. What HSE06 adds to the blank is taken from a blank with eight. No cell was tested for whether bonds still join the silica to the hafnia.", "check_against_measurements": "At this dose the method failed its check. With La, Al and Y, mean shifts from the blank were 0.165 V off, where predicting no shift gives 0.166, though the three came out in the measured order. From the stack with no layer, which wasn't the check's zero, they were 0.05 V off. The measured values were interpolated or scaled from other doses, and the other elements and quantities are unchecked at this one. No measured shift was compared for Ge. Measured with Sr alone, in other stacks: the most negative of five caps of unknown dose (Kirsch et al., Applied Physics Letters, 2008), whose shifts were 0.25 to 0.6 V in size (Sivasubramani et al., VLSI Symposium 2007).", "limits": "There is no silicon channel, gate metal or fixed charge, and the layer was put at the interface by hand. The potentials have no explicit long-range electrostatics. PET-MAD's energies favour large dipoles more than r²SCAN's do, so it probably exaggerates differences between layers. The slab's free faces can set its gap. The melt's height is fixed by an assumed volume for each oxide, which the added thickness mostly repeats.", "note": "This is one small glass. Its step scatters from glass to glass by 0.6 to 1.2 V, depending on the layer, so only the mean of many is a prediction. A state's shares are as the DFT code divides it among the atoms, and another division would give other shares.", "zero_of_the_shifts": "The blank only adds HfO₂ to HfO₂, which should shift nothing, yet its vacuum step lies 0.21 ± 0.05 V from that of the stack with no layer, for an unknown cause. So the zero of these shifts is unsure by about that much, and those from the blank were mostly more negative than the measured ones.", "threshold_shift_of_all_cells_V": {"mean": -0.44, "standard_error": 0.072, "cells": 128, "mean_from_the_stack_with_no_layer": -0.226}, "r2SCAN": {"vacuum_step_hafnia_less_silica_eV": -2.179, "slab_gap_eV": 3.579, "highest_filled_state_shares": {"O": 0.94, "Si": 0.03, "Hf": 0.01, "Ge": 0.0, "Sr": 0.02}, "lowest_empty_state_shares": {"O": 0.39, "Si": 0.0, "Hf": 0.6, "Ge": 0.0, "Sr": 0.0}, "threshold_shift_V": -0.068, "largest_force_left_eV_per_angstrom": 0.062, "dopants": {"Ge": {"effective_coordination_number": 4.67, "oxygen_bond_angstrom": 1.812, "share_of_its_oxygens_on_Si": 0.6, "share_of_its_oxygens_on_Hf": 0.6}, "Sr": {"effective_coordination_number": 5.94, "oxygen_bond_angstrom": 2.521, "share_of_its_oxygens_on_Si": 0.69, "share_of_its_oxygens_on_Hf": 0.62}}, "Si_O_Si_bridges": 37, "oxygens_on_one_Si": 22, "O_O_bonds": 0}, "structure_from_the_learned_potentials": {"cell_angstrom": [10.5, 10.5, 28.0], "elements": "O O O O Si Si O Si Si Si Si O O Si O O O O Si O O O Si O O O Si Si O Si Si Si Si O O O O Si O O O Si O Si O O O O Si O O O O O O Si Si O Si O O O O O Si O O O O Si O O Hf O O O O O O O O O O O O O O Hf O Hf O Hf O O Hf O O O O O Hf Hf O Hf O O O O O Hf O Hf Hf Hf O Hf O Hf O Hf O O O O O O Hf Hf Hf O Hf O O O Hf Hf Hf O O O O Hf Hf O O Ge O O Ge O O Sr O Sr", "tags": "1110011010111111010010010010010001010111011110111000001101001110101001011121111211222112221122121211212122222221122212121212111222121121211211121111111111", "positions_angstrom": [[10.214, 7.143, 12.669], [9.877, 0.756, 14.286], [0.901, 8.038, 17.266], [1.158, 9.436, 7.333], [10.282, 9.322, 8.139], [8.104, 3.639, 11.964], [1.665, 4.169, 11.155], [3.871, 9.848, 6.647], [9.304, 6.021, 13.5], [7.702, 5.45, 6.599], [3.684, 0.257, 9.504], [4.643, 6.843, 11.084], [0.906, 6.613, 10.362], [10.15, 1.652, 12.957], [4.401, 8.54, 12.999], [5.082, 0.595, 12.762], [6.388, 6.367, 6.399], [1.448, 8.9, 11.691], [8.786, 3.986, 8.992], [4.925, 8.612, 6.477], [10.277, 4.472, 9.327], [4.45, 1.598, 8.969], [5.206, 7.167, 7.16], [0.237, 0.727, 11.794], [5.641, 7.363, 8.725], [8.546, 9.056, 5.559], [3.323, 6.097, 13.633], [4.771, 2.083, 7.455], [7.656, 3.997, 5.864], [1.144, 5.076, 9.911], [1.164, 9.407, 5.721], [3.706, 4.853, 8.055], [9.131, 0.048, 5.962], [4.888, 4.907, 9.198], [3.899, 6.18, 7.12], [8.053, 3.502, 10.347], [9.299, 10.493, 7.592], [3.859, 1.341, 13.592], [2.804, 3.746, 17.089], [5.748, 7.496, 16.991], [9.624, 7.906, 7.679], [0.991, 10.179, 10.824], [2.364, 6.63, 12.473], [5.115, 9.618, 12.009], [4.57, 9.913, 10.545], [0.422, 7.996, 5.313], [2.224, 0.496, 10.167], [6.934, 6.111, 10.77], [5.542, 6.244, 9.902], [3.931, 3.467, 7.224], [6.352, 2.299, 7.323], [4.395, 0.877, 6.412], [0.125, 0.099, 5.256], [2.744, 9.601, 5.462], [6.634, 9.052, 12.076], [9.64, 0.327, 15.824], [9.46, 7.758, 6.043], [10.486, 9.582, 9.706], [7.792, 2.586, 6.67], [8.871, 6.288, 5.823], [3.131, 7.051, 14.921], [3.134, 0.176, 14.437], [0.459, 0.096, 16.732], [8.246, 1.367, 5.68], [2.199, 2.451, 17.858], [8.867, 2.793, 7.881], [2.976, 2.117, 12.479], [2.251, 5.004, 8.754], [7.91, 5.144, 8.204], [1.07, 7.324, 11.815], [3.472, 9.816, 8.235], [6.679, 3.77, 12.711], [9.757, 0.73, 18.646], [4.938, 5.758, 13.589], [1.462, 9.521, 22.742], [0.548, 9.691, 19.057], [7.12, 2.609, 15.208], [4.502, 2.49, 14.514], [0.608, 2.579, 18.251], [6.705, 6.023, 22.744], [8.462, 9.671, 18.822], [8.947, 1.44, 16.823], [1.777, 7.77, 20.925], [9.52, 9.526, 22.692], [9.517, 6.03, 22.699], [8.681, 2.15, 12.483], [8.454, 2.433, 19.084], [5.558, 0.773, 22.313], [4.307, 4.28, 20.732], [8.149, 6.026, 21.222], [3.121, 9.474, 19.133], [7.094, 5.972, 17.526], [4.307, 0.773, 20.727], [7.033, 4.275, 20.929], [6.225, 7.025, 12.404], [7.032, 0.774, 20.928], [3.174, 6.065, 18.94], [4.263, 6.033, 22.69], [8.382, 5.946, 19.168], [10.019, 5.659, 14.856], [5.561, 4.274, 22.316], [4.676, 0.684, 18.611], [7.031, 7.775, 20.931], [4.35, 4.355, 18.522], [1.78, 0.773, 20.924], [9.559, 0.774, 20.738], [9.519, 2.524, 22.693], [6.706, 9.525, 22.744], [1.778, 4.277, 20.919], [2.895, 9.522, 21.208], [4.264, 9.526, 22.681], [6.953, 9.215, 17.035], [4.392, 7.74, 18.563], [0.315, 0.772, 22.319], [9.558, 4.277, 20.739], [5.557, 7.774, 22.317], [0.27, 5.834, 18.372], [0.315, 4.273, 22.32], [8.331, 7.588, 17.253], [0.312, 7.772, 22.323], [8.495, 9.718, 15.71], [1.461, 6.019, 22.743], [5.673, 5.892, 18.91], [1.462, 2.526, 22.736], [5.648, 9.382, 18.762], [5.78, 4.475, 16.621], [5.812, 3.906, 14.507], [2.898, 6.024, 21.211], [8.147, 9.525, 21.221], [4.264, 2.525, 22.681], [7.147, 2.571, 17.201], [6.706, 2.524, 22.74], [2.655, 4.603, 13.929], [2.775, 0.926, 17.496], [8.149, 2.524, 21.219], [9.887, 7.725, 18.557], [2.896, 2.526, 21.206], [5.546, 2.641, 18.578], [6.256, 0.706, 17.244], [9.56, 7.771, 20.738], [8.342, 4.313, 17.211], [9.681, 4.264, 18.686], [3.994, 8.956, 14.984], [4.307, 7.773, 20.728], [0.559, 2.873, 13.449], [1.81, 9.536, 17.719], [3.128, 2.615, 19.198], [7.75, 6.547, 13.637], [1.979, 3.528, 12.71], [5.848, 9.441, 15.293], [3.329, 8.83, 16.906], [7.277, 0.389, 13.856], [9.172, 4.746, 12.432], [1.402, 5.823, 16.199]]}, "structure_after_r2SCAN": {"cell_angstrom": [10.5, 10.5, 28.0], "elements": "O O O O Si Si O Si Si Si Si O O Si O O O O Si O O O Si O O O Si Si O Si Si Si Si O O O O Si O O O Si O Si O O O O Si O O O O O O Si Si O Si O O O O O Si O O O O Si O O Hf O O O O O O O O O O O O O O Hf O Hf O Hf O O Hf O O O O O Hf Hf O Hf O O O O O Hf O Hf Hf Hf O Hf O Hf O Hf O O O O O O Hf Hf Hf O Hf O O O Hf Hf Hf O O O O Hf Hf O O Ge O O Ge O O Sr O Sr", "tags": "1110011010111111010010010010010001010111011110111000001101001110101001011121111211222112221122121211212122222221122212121212111222121121211211121111111111", "positions_angstrom": [[10.241, 7.202, 12.67], [9.908, 0.792, 14.322], [0.888, 8.118, 17.319], [1.158, 9.436, 7.333], [10.282, 9.322, 8.139], [8.143, 3.678, 11.978], [1.676, 4.162, 11.154], [3.871, 9.848, 6.647], [9.331, 6.071, 13.481], [7.702, 5.45, 6.599], [3.664, 0.27, 9.5], [4.64, 6.863, 11.095], [0.946, 6.611, 10.388], [10.189, 1.681, 12.984], [4.44, 8.573, 13.046], [5.114, 0.626, 12.8], [6.388, 6.367, 6.399], [1.481, 8.931, 11.671], [8.786, 3.986, 8.992], [4.925, 8.612, 6.477], [10.274, 4.482, 9.338], [4.45, 1.598, 8.969], [5.206, 7.167, 7.16], [0.24, 0.739, 11.815], [5.641, 7.363, 8.725], [8.546, 9.056, 5.559], [3.354, 6.133, 13.663], [4.771, 2.083, 7.455], [7.656, 3.997, 5.864], [1.149, 5.078, 9.914], [1.164, 9.407, 5.721], [3.706, 4.853, 8.055], [9.131, 0.048, 5.962], [4.878, 4.916, 9.208], [3.899, 6.18, 7.12], [8.068, 3.509, 10.364], [9.299, 10.493, 7.592], [3.89, 1.378, 13.619], [2.819, 3.843, 17.147], [5.749, 7.574, 17.042], [9.624, 7.906, 7.679], [0.986, 10.204, 10.815], [2.38, 6.684, 12.529], [5.12, 9.656, 12.027], [4.517, 9.95, 10.59], [0.422, 7.996, 5.313], [2.196, 0.538, 10.137], [6.925, 6.117, 10.77], [5.531, 6.253, 9.906], [3.931, 3.467, 7.224], [6.352, 2.299, 7.323], [4.395, 0.877, 6.412], [0.125, 0.099, 5.256], [2.744, 9.601, 5.462], [6.638, 9.087, 12.054], [9.663, 0.419, 15.875], [9.46, 7.758, 6.043], [10.475, 9.593, 9.712], [7.792, 2.586, 6.67], [8.871, 6.288, 5.823], [3.184, 7.07, 14.971], [3.162, 0.213, 14.467], [0.474, 0.174, 16.798], [8.246, 1.367, 5.68], [2.219, 2.543, 17.912], [8.867, 2.793, 7.881], [3.014, 2.139, 12.49], [2.251, 5.004, 8.754], [7.91, 5.144, 8.204], [1.103, 7.359, 11.82], [3.472, 9.816, 8.235], [6.729, 3.817, 12.751], [9.768, 0.804, 18.702], [4.969, 5.797, 13.611], [1.486, 9.603, 22.799], [0.567, 9.777, 19.127], [7.126, 2.634, 15.245], [4.526, 2.536, 14.536], [0.635, 2.663, 18.326], [6.729, 6.104, 22.802], [8.473, 9.754, 18.882], [8.987, 1.549, 16.868], [1.801, 7.852, 20.982], [9.544, 9.608, 22.749], [9.54, 6.112, 22.756], [8.723, 2.202, 12.523], [8.479, 2.515, 19.143], [5.581, 0.855, 22.37], [4.331, 4.362, 20.789], [8.173, 6.108, 21.28], [3.128, 9.551, 19.181], [7.104, 6.047, 17.572], [4.331, 0.855, 20.784], [7.057, 4.357, 20.986], [6.241, 7.053, 12.392], [7.056, 0.856, 20.986], [3.194, 6.149, 19.009], [4.287, 6.115, 22.747], [8.398, 6.026, 19.221], [10.032, 5.694, 14.841], [5.585, 4.356, 22.373], [4.692, 0.782, 18.66], [7.055, 7.856, 20.988], [4.37, 4.438, 18.568], [1.804, 0.855, 20.982], [9.583, 0.856, 20.796], [9.543, 2.606, 22.75], [6.73, 9.606, 22.802], [1.802, 4.359, 20.976], [2.919, 9.604, 21.266], [4.288, 9.607, 22.739], [6.955, 9.297, 17.091], [4.397, 7.823, 18.61], [0.338, 0.854, 22.377], [9.582, 4.359, 20.797], [5.581, 7.856, 22.374], [0.279, 5.909, 18.414], [0.339, 4.355, 22.377], [8.336, 7.667, 17.311], [0.336, 7.853, 22.38], [8.501, 9.824, 15.789], [1.485, 6.101, 22.8], [5.694, 5.963, 18.957], [1.486, 2.608, 22.793], [5.648, 9.462, 18.814], [5.809, 4.542, 16.644], [5.844, 3.948, 14.533], [2.922, 6.106, 21.268], [8.171, 9.606, 21.278], [4.288, 2.607, 22.738], [7.171, 2.652, 17.236], [6.73, 2.606, 22.797], [2.687, 4.635, 13.935], [2.801, 1.026, 17.546], [8.173, 2.606, 21.276], [9.887, 7.794, 18.615], [2.92, 2.608, 21.264], [5.569, 2.734, 18.626], [6.278, 0.787, 17.321], [9.584, 7.853, 20.796], [8.363, 4.393, 17.265], [9.699, 4.34, 18.74], [4.021, 8.996, 15.02], [4.33, 7.855, 20.786], [0.614, 2.888, 13.474], [1.812, 9.608, 17.773], [3.151, 2.701, 19.252], [7.78, 6.601, 13.617], [2.02, 3.556, 12.715], [5.858, 9.53, 15.347], [3.324, 8.904, 16.943], [7.329, 0.402, 13.85], [9.213, 4.8, 12.41], [1.387, 5.908, 16.21]]}, "run_times": ["melt and quench of 2 cells with the learned potential PET-MAD, 64 runs (154 atoms): 1,842 to 5,367 s each on 4 vCPUs (AMD EPYC, Intel Xeon).", "r²SCAN relaxation, 128 runs (154 atoms): 109 to 813 s each on 16 vCPUs (AMD EPYC, Intel Xeon).", "HSE06 single point, 4 runs (154 atoms): 447 to 645 s each on 16 vCPUs (AMD EPYC)."]}